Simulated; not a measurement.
{"formula": "SrCaTe4", "space_group": "P4/nbm", "property": "band gap under pressure", "method": {"name": "r²SCAN+rVV10, from cells of slightly less and more volume with the shape and atoms relaxed, at 0 K", "program": "dft", "known_error": "In our tests of r²SCAN on nine mostly stiff crystals without moments, the gap's dE/d ln V was on average 1.0 eV from the measured one and its dE/dP 7 meV per GPa, though a soft crystal's error per GPa can be many times that."}, "notes": ["The slopes leave out spin–orbit coupling, which can change them."], "caution": "Some of these results are doubtful; see the notes after them.", "structure": {"origin_choice": 2, "cell": {"a": 6.93, "c": 8.159}, "sites": [["Sr", "2a", 0.25, 0.25, 0], ["Ca", "2b", 0.25, 0.25, 0.5], ["Te", "8m", 0.1076, 0.8924, 0.2614]], "relaxed_in": "r²SCAN+rVV10", "starting_structure": "a calculated one from the Alexandria database"}, "values": {"gap_slope_with_pressure_meV_per_GPa": -20.4, "gap_slope_with_log_volume_eV": 0.78, "least_direct_gap_slope_with_log_volume_eV": 1.79, "hydrostatic_bulk_modulus_GPa": 38.3}, "ground_state": {"method": "r²SCAN+rVV10", "program": "dft", "energy_above_hull_meV_per_atom": 30, "band_gap_eV": 0.4, "band_gap_with_spin_orbit_eV": 0.35, "magnetic_order": "none"}, "notes_on_the_results": {"notes": ["With 1% less and more volume (steps of 0.01 in ln V), and the shape and atoms relaxed, the pressure changes by +0.39 and −0.37 GPa, which is a bulk modulus of 38.3 GPa. Each 1% of volume changes a by 0.27% and c by 0.46%.", "The r²SCAN+rVV10 gap changes by −7 meV when squeezed and by +8 meV when stretched, so dE/d ln V is 0.78 eV and dE/dP is −20.4 meV per GPa.", "The least direct gap changes by −18 meV when squeezed and by +17 meV when stretched, so its dE/d ln V is 1.79 eV and its dE/dP is −46.6 meV per GPa.", "A slope of under 1 eV in the volume is within the method's error, so even its sign is unsure.", "The remaining notes are on the crystal's structure and ground state.", "In r²SCAN+rVV10, a gap as narrow as this crystal's is often half the real one, or less."]}, "run_times": {"this_property": ["r²SCAN+rVV10 relaxation in a fixed cell, 5 runs (12 atoms, 96 k-points): from 9 s (3 steps) to 16 s (5 steps) on 16 vCPUs (AMD EPYC), summing to 56 s.", "r²SCAN+rVV10 single point with band energies, 3 runs (12 atoms, 64 k-points, bands at 32 k-points): 7 to 11 s each on 16 vCPUs (AMD EPYC), summing to 29 s.", "Together these used 23 vCPU-minutes."]}}